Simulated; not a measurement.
{"step": "CH3CH* → CH3* + CH*", "face": "tetragonal MoSi₂(110)", "about": "Part of a network of reactions for the thermal atomic layer deposition of MoSi2 on itself. The slab was cut from the crystal at rev-vdW-DF2's lattice (a = 3.215, c = 7.867 Å), and is 6.8 Å thick, with its lowest 50% of atoms held and Mo and Si outermost. In rev-vdW-DF2 its surface energy is 8% above that of the lowest face that was tried, (112), at chemical potentials midway between those of the film's equilibria with its two neighbouring solids. In rev-vdW-DF2's tests of this slab with Cl, CO and an adatom, a finer k-mesh than the energies' moved an energy of adsorption by up to 0.005 eV (0.2%), a wider cell (where the site was the same) by 0.007 eV (0.3%), and more held layers by 0.04 eV (2.1%), where the percentages are of those energies' mean size. The film is taken to be this form of the crystal, though it may grow in another, or be amorphous.", "method": "Plane-wave PAW DFT in our DFT code. rev-vdW-DF2 made the structures and vibrations, from starts that learned potentials proposed, and r²SCAN+rVV10, optB88-vdW and RPBE are single points on those structures. optB88-vdW is close kin to rev-vdW-DF2, so their agreement shows little, and RPBE has no dispersion, so it binds large fragments too weakly. A star marks what is adsorbed. Each fragment is alone in its cell on a clean face, where a film that grows is crowded and rough. Energies are electronic, with no zero-point energy unless they say so. The slab is Mo28Si56, with its lowest 42 atoms held, in a cell of 1.25 nm² by 22.5 Å, with a dipole correction. Its k-mesh is 2×2 shifted for structures and 3×3 for energies, which are extrapolated from a Gaussian smearing of 0.2 eV. Each energy had a search for lower electronic states. rev-vdW-DF2's also tested for a magnet, and the other methods have spin only where it found one. Wavenumbers are with the slab held still, so by the reduced mass the stretch of a bond to one of its atoms is too low, by up to about half where that atom is much the lighter. Reactants and products are each at their lowest found, and apart, from runs that aren't among those timed here. Atoms count as bonded within 1.22 times the sum of their covalent radii plus 0.1 Å, and hollows of different stacking aren't told apart.", "search": "The learned potential PET-MAD began 18 scans and 40 guesses with the bonds half made, and refined the lowest, which it also tried at 24 other places. Another learned potential climbed from 32 copies of the lowest tops. DFT tried 2 of the lowest paths, and a lower one may exist. Moves between sites and conformers are taken to be faster than the step. One calculator jumped between all these structures, which is the likely cause of any warning on its trajectory's energy.", "known_errors": ["Against 15 barriers of small molecules on Ru, Rh, Ir and NiAl, derived from measurements (three are those of functionals that match molecular beams, one of them RPBE), the mean absolute error was 0.41 eV (46% of the mean size) in rev-vdW-DF2, 0.50 (55%) in r²SCAN+rVV10, 0.35 (39%) in optB88-vdW and 0.16 (18%) in RPBE. On average rev-vdW-DF2 put the 7 from the gas 0.56 eV (77%) too low, the 5 splittings on the surface 0.29 eV (31%) too low and the 3 recombinations 0.28 eV (22%) too high. In rev-vdW-DF2, 29 differences between them of over 0.2 eV (0.87 on average) were 58% off, and 86% had the right sign. So rev-vdW-DF2 missed our pass mark (0.2 eV and 25%, with differences under 50% off and 85% right in sign). RPBE met it. Trends between faces are barely tested. No measured case had a halogen, a precursor or a large ligand, or was on Mo or a silicide.", "A random 162 steps were searched again on PET-MAD alone, about three times as hard and from another seed. In rev-vdW-DF2 its top was over 0.1 eV lower (about 14% of a typical barrier) in 24, and that much higher in 11. Only 10 of the lower ones were converged saddles that lead to the products, and those were at most 0.5 eV lower.", "As a test of the program alone, VASP made r²SCAN+rVV10 single points on the same structures for 1099 steps of smaller fragments without spin. Its barriers differed from our DFT code's by a mean 0.004 eV (0.6% of their mean size), and by at most 0.03."], "outcome": "The top is a saddle that was converged on DFT's forces, with a negative curvature along its mode. DFT relaxations from its two sides gave the structures before and after it. Those could stop at 0.05 eV/Å, so either may be a shelf and no true minimum.", "top_above_the_reactants_eV": {"rev-vdW-DF2": 0.89, "r²SCAN+rVV10": 0.92, "optB88-vdW": 0.89, "RPBE": 0.95, "range": "0.06 eV, 7% of their mean size (0.03 eV without RPBE)"}, "reaction_energy_eV": {"rev-vdW-DF2": -0.46, "r²SCAN+rVV10": -0.6, "optB88-vdW": -0.49, "RPBE": -0.31, "range": "0.29 eV, 62% of their mean size (0.14 eV without RPBE)", "signs": "agree"}, "rates": {"about": "By transition-state theory, at kT/h over the highest in free energy of the top and the two sides, with no tunnelling, diffusion or count of equivalent paths. Where two fragments meet, a constant is per site, and is to be multiplied by both coverages. The adsorbate's atoms vibrate harmonically on a rigid slab, with imaginary modes and those under 50 cm⁻¹ raised to that, which understates the entropy of what is loosely bound.", "°C": [200, 300, 400], "forward": {"rev-vdW-DF2_zero_point_change_to_the_top_eV": -0.05, "rev-vdW-DF2_prefactor_over_the_top_at_300_°C_per_s": "5.1e+12", "log10_rate_constant_per_s": {"rev-vdW-DF2": [3.7, 5.3, 6.5], "r²SCAN+rVV10": [3.4, 5.1, 6.3], "optB88-vdW": [3.7, 5.3, 6.5], "RPBE": [3.0, 4.7, 6.0], "range": [0.7, 0.6, 0.5], "range_without_RPBE": [0.3, 0.2, 0.2]}}, "backward": {"rev-vdW-DF2_zero_point_change_to_the_top_eV": 0.0, "rev-vdW-DF2_prefactor_over_the_top_at_300_°C_per_s": "1.2e+13", "log10_rate_constant_per_s": {"rev-vdW-DF2": [-1.3, 1.2, 3.0], "r²SCAN+rVV10": [-3.2, -0.3, 1.7], "optB88-vdW": [-1.6, 1.0, 2.8], "RPBE": [-0.4, 2.0, 3.7], "range": [2.8, 2.3, 2.0], "range_without_RPBE": [1.9, 1.5, 1.3]}}}, "in_rev-vdW-DF2": {"apart": {"CH3CH*": "C to 1 Mo and 2 Si; H to 1 Mo", "CH3*": "C to 1 Mo and 1 Si; H to 1 Mo", "CH*": "C to 2 Mo and 2 Si"}, "along_the_path": {"before": {"eV_against_the_top_on_the_structures_mesh": -0.88, "parting_C1–C3_Å": 1.53, "bonded": "C to 1 Mo and 2 Si; H to 1 Mo"}, "top": {"eV_against_the_top_on_the_structures_mesh": 0.0, "parting_C1–C3_Å": 2.04, "bonded": "C to 1 Mo and 2 Si; C to 1 Mo"}, "after": {"eV_against_the_top_on_the_structures_mesh": -1.13, "parting_C1–C3_Å": 3.06, "bonded": "C to 2 Mo and 2 Si; C to 1 Mo"}}, "at_the_top": {"bonds_to_the_slab_Å": {"C1–Si(s)": [1.9, 1.9], "C1–Mo(s)": [2.37], "C3–Mo(s)": [2.35]}, "own_bonds_Å": {"C1–H2": 1.09, "C3–H4": 1.11, "C3–H5": 1.09, "C3–H6": 1.09}, "bader_charge_e": -1.53, "bader_charges_e": {"C1": -1.44, "H2": 0.07, "C3": -0.22, "H4": 0.02, "H5": 0.03, "H6": 0.03}, "work_function_eV": {"clean": 4.45, "with_it": 4.2}, "d_band_centre_of_the_bonded_atoms_when_clean_eV": -0.11, "largest_move_of_a_slab_atom_Å": 0.13, "wavenumbers_cm-1": "567i 125 227 301 314 504 517 705 746 765 1030 1141 1350 1400 2818 3009 3032 3080", "structure_Å": "C1 0.00 0.00 1.27; H2 0.08 0.45 2.27; C3 -0.33 -1.71 2.33; H4 -0.52 -2.78 2.12; H5 -1.18 -1.31 2.89; H6 0.61 -1.64 2.89; Si(s) 1.42 0.09 0.02; Si(s) -1.29 0.61 0.02; Mo(s) -0.38 -1.96 -0.01"}}, "run_times": ["a search for a fragment's poses with the learned potential PET-MAD (90 atoms): 246 s on 16 vCPUs (AMD EPYC).", "a search for a step's saddles with the learned potential PET-MAD (90 atoms): 2,013 s on 16 vCPUs (Intel Xeon).", "rev-vdW-DF2 search for a saddle and its ends in our DFT code, with the learned potential PET-MAD choosing the steps (90 atoms): 552 s on 16 vCPUs (Intel Xeon).", "rev-vdW-DF2 relaxation of a slab in our DFT code (84 atoms): 23 s on 16 vCPUs (AMD EPYC).", "rev-vdW-DF2 single point on a slab in our DFT code, with a search for lower electronic states, 3 runs (84 to 90 atoms): 35 to 324 s each on 16 vCPUs (AMD EPYC, Intel Xeon).", "r²SCAN+rVV10 single point on a slab in our DFT code, with a search for lower electronic states, 2 runs (84 to 90 atoms): 118 to 251 s each on 16 vCPUs (AMD EPYC, Intel Xeon).", "optB88-vdW single point on a slab in our DFT code, with a search for lower electronic states, 2 runs (84 to 90 atoms): 63 to 133 s each on 16 vCPUs (Intel Xeon).", "RPBE single point on a slab in our DFT code, with a search for lower electronic states, 2 runs (84 to 90 atoms): 46 to 101 s each on 16 vCPUs (AMD EPYC, Intel Xeon).", "searches for saddles and their ends with a learned potential, and not DFT (90 atoms): 19 s on one shared H100.", "rev-vdW-DF2 force constants of an adsorbate by finite differences in our DFT code (90 atoms): 907 s on 16 vCPUs (Intel Xeon)."]}